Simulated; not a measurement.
{"formula": "AgGaP2S6", "space_group": "C2", "property": "refractive index and optical absorption", "method": {"name": "r²SCAN+rVV10 by independent particles, moved to HSE06's gap, without excitons, local fields, phonons or spin–orbit coupling", "program": "dft", "known_error": "In our tests on 54 crystals with direct gaps over 1.2 eV, it missed the refractive index measured below the gap by 3% on average, while Abbe numbers were about a quarter too high, and absorption near the edge was often only half the measured."}, "notes": ["Local fields would lower the index and the absorption most for light polarised perpendicular to its layers. In our tests on four layered semiconductors, that index less the one within the layers was 0.2 to 0.6 too high, so a large birefringence may be half the real one, and a small one many times too small or of the wrong sign.", "The onsets share the error of HSE06's gap. In our tests on 80 compounds of Cu or Ag, HSE06 missed the measured gap by 0.35 eV on average, and was usually too narrow.", "The remaining notes are on the crystal's structure and ground state.", "r²SCAN+rVV10 puts Cu's and Ag's filled d levels too high, so such a compound's gap is typically 0.6 to 1.1 eV too narrow, and can close."], "structure": {"cell": {"a": 6.043, "b": 10.476, "c": 6.781, "beta": 106.72}, "sites": [["Ag", "2a", 0, 0, 0], ["Ga", "2a", 0, 0.6658, 0], ["P", "4c", 0.0554, 0.3333, 0.1706], ["S", "4c", 0.2174, 0.5035, 0.2537], ["S", "4c", 0.2316, 0.6796, 0.7493], ["S", "4c", 0.2431, 0.3163, 0.7492]], "relaxed_in": "r²SCAN+rVV10", "starting_structure": "a calculated one, made by putting other elements into a structure from the Materials Project or the Crystallography Open Database and relaxing it with the learned potential PET-OMat"}, "values": {"refractive_index_at_long_wavelengths": 2.59, "electronic_permittivity": 6.69, "refractive_index_at_589_nm": 2.78, "refractive_index_at_589_nm_by_polarisation": {"perpendicular to the ab plane": 2.45, "along b": 2.93, "along a": 2.93}, "birefringence_at_long_wavelengths": 0.365, "birefringence_at_589_nm": 0.487, "abbe_number": null, "onset_of_direct_absorption_at_1_per_μm_eV": 2.42, "onset_above_band_gap_eV": 0.42, "onset_of_direct_absorption_at_10_per_μm_eV": 3.72, "direct_absorption_at_589_nm_per_μm": 0, "efficiency_of_an_ideal_solar_cell_0.5_μm_thick_by_direct_absorption_percent": 11.0}, "ground_state": {"method": "r²SCAN+rVV10", "program": "dft", "energy_above_hull_meV_per_atom": 18, "magnetic_order": "none"}, "notes_on_the_results": {"notes": ["Every transition is moved up by 0.72 eV, which makes the least direct gap 2.36 eV, as in HSE06. The band gap in HSE06 is 2.00 eV, and without phonons nothing is absorbed between the two.", "The transition across r²SCAN+rVV10's least direct gap, at Γ, is weak: its Kane energy 2|p|²/m is 0.09 eV, as a mean over polarisations. The first transition at that point whose mean Kane energy is 1 eV or more lies 1.12 eV higher.", "Some polarisation reaches 1 per μm at 2.40 eV, and at 2.67 eV all of them do, a spread of 0.27 eV. The first polarisation lies perpendicular to the bc plane and the last nearly perpendicular to the ab plane, 80° apart.", "Up to 9 eV, the mean ε₂, smoothed by 0.1 eV, has peaks of 1.2 at 2.8 eV, 9.7 at 4.5 eV, 9.4 at 6.4 eV and 10 at 7.8 eV.", "The mean index rises by 0.2107 from 656 to 486 nm, for an Abbe number of 8.5, which doesn't count, since the crystal absorbs at or near those wavelengths.", "Sunlight (AM1.5G) offers 14.6 mA/cm² above the band gap of 2.00 eV, of which a film 500 nm thick on a mirror, with no reflection at its front, absorbs 7.1 by direct transitions. With only the radiative loss of a perfect absorber with that gap, a film's efficiency would be 11.0%. With so indirect a gap a real film also absorbs with a phonon's help, as silicon does, and could be far more efficient.", "The remaining notes are on the crystal's structure and ground state.", "The crystal lies 18 meV per atom above another structure of this formula, one built by analogy with a form of AgGaP₂Se₆, in space group Pbca."]}, "run_times": {"this_property": ["HSE06 single point with band energies (10 atoms, 80 k-points, bands at 5 k-points): 16 s on 16 vCPUs (AMD EPYC).", "r²SCAN+rVV10 single point with independent-particle optics (10 atoms, 100 k-points, 79 bands, k·p interpolation between the k-points): 55 s on 4 vCPUs (AMD EPYC).", "r²SCAN+rVV10 single point with independent-particle optics (10 atoms, 100 k-points, 1 k-point for the optics, 17 empty bands): 29 s on 4 vCPUs (AMD EPYC).", "Together these used 9.9 vCPU-minutes."]}}